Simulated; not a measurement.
{"formula": "Na2In2GeSe6", "space_group": "Cc", "property": "relaxed structure and ground state", "method": {"name": "B3LYP", "program": "dft", "in_general": "The crystal is relaxed with density functional theory in a plane-wave PAW code, using B3LYP, a hybrid functional that was fitted to molecules, with a fifth of exact exchange, with spin. DFT starts from a learned potential's guess (PET-MAD or PET-OMat) where that lies near the starting structure, and from the starting structure too where the guess goes far. A few collinear magnetic orders are tried wherever a moment survives, and the relaxation keeps the starting symmetry unless such an order lowers it. All this is at 0 K, for perfectly ordered crystals, without zero-point energy, spin–orbit coupling, a Hubbard U or long-range dispersion forces. Here r²SCAN relaxes each crystal first and searches its magnetic orders. B3LYP then relaxes it again on a coarser k-mesh, and its energy is corrected to the usual mesh by the change that r²SCAN shows between the two. In HSE06, where we tested it, that leaves an error of about 2 meV per atom in an insulator, and up to 20 in a metal. Where both functionals give a crystal no moments and a gap of over 0.15 eV, and r²SCAN shows that the coarser mesh displaces its structure, that is corrected in the same way."}, "values": {"volume_Å3_per_atom": 31.42, "density_g_per_cm3": 3.95, "formation_energy_eV_per_atom": -0.846, "band_gap_eV": 2.62, "least_direct_gap_eV": 2.62, "magnetic_order": "none"}, "structure": {"cell": {"a": 13.018, "b": 8.445, "c": 13.262, "beta": 108.52}, "sites": [["Na", "4a", 0, 0.0755, 0], ["Na", "4a", 0.2215, 0.2883, 0.6747], ["In", "4a", 0.0405, 0.4199, 0.3156], ["In", "4a", 0.3618, 0.0562, 0.0126], ["Ge", "4a", 0.2951, 0.2186, 0.2571], ["Se", "4a", 0.0226, 0.2796, 0.4854], ["Se", "4a", 0.2204, 0.001, 0.8209], ["Se", "4a", 0.2222, 0.2331, 0.0695], ["Se", "4a", 0.2492, 0.4554, 0.3335], ["Se", "4a", 0.4207, 0.1979, 0.6321], ["Se", "4a", 0.4878, 0.2251, 0.3095]], "relaxed_in": "B3LYP", "starting_structure": "a measured one from the Crystallography Open Database", "before_relaxation": {"space_group": "Cc", "cell": {"a": 12.707, "b": 8.116, "c": 12.76, "beta": 108.7}, "sites": [["Na", "4a", 0, 0.0736, 0], ["Na", "4a", 0.2173, 0.317, 0.6601], ["In", "4a", 0.0325, 0.4233, 0.3082], ["In", "4a", 0.3487, 0.0663, 0.0032], ["Ge", "4a", 0.2877, 0.2244, 0.2525], ["Se", "4a", 0.0147, 0.2762, 0.4789], ["Se", "4a", 0.208, 0.006, 0.8069], ["Se", "4a", 0.2128, 0.2582, 0.0606], ["Se", "4a", 0.2452, 0.4588, 0.341], ["Se", "4a", 0.4122, 0.1953, 0.6214], ["Se", "4a", 0.4817, 0.2344, 0.2987]]}}, "measured": ["Measured at an unlisted temperature: a = 12.707 Å, b = 8.116 Å, c = 12.760 Å and β = 108.70° (Zhou et al., Dalton Transactions, 2016; COD 7038848). The relaxed volume is 10.9% larger. In the measured cell, the relaxed fractional coordinates put every atom within 0.26 Å of its measured place."], "notes_on_the_results": {"notes": ["Relaxed Na₂In₂GeSe₆: space group Cc, 22 atoms in the primitive cell, 31.42 Å³ per atom, 3.95 g/cm³", "Neighbours: Na1 has 5 Se at 2.99 to 3.32 Å [distorted NaSe₅ trigonal bipyramid]. Na2 has 4 Se at 2.93 to 3.11 Å [NaSe₄, with angles of 96 to 120°]. In1 and In2 have 4 Se at 2.62 to 2.67 Å [InSe₄ tetrahedron, angles 92 to 116°]. Ge has 4 Se (2 at 2.37, 1 at 2.38 and 1 at 2.40 Å) [GeSe₄ tetrahedron, angles 104 to 115°]. Se1 and Se5 have 2 In at 2.62 to 2.63 Å (100 to 103° apart) and 2 Na at 2.93 to 3.02 Å. Se2, Se3 and Se6 have 1 Ge at 2.37 to 2.38 Å, 1 In at 2.64 to 2.66 Å (Ge–Se–In 101 to 104°) and 1 Na at 3.00 to 3.11 Å. Se4 has 1 Ge at 2.40 Å, 1 In at 2.67 Å and 2 Na at 2.96 and 3.32 Å. The shortest In–Ge distance is 3.86 Å and Na–Ge 3.88 Å.", "DFT ends in this structure both from the starting structure and from a learned potential's guess. Those two relaxations were in r²SCAN, from whose result B3LYP went on.", "Formation energy: −0.846 eV per atom, from bcc Na (space group Im-3m), tetragonal In (space group I4/mmm), Ge (space group Fd-3m) and trigonal Se (space group P3_121).", "Magnetism: no moments.", "r²SCAN had relaxed the crystal to 29.36 Å³ per atom.", "Band gap (B3LYP): 2.62 eV, direct, at Γ. On this structure r²SCAN's gap is 1.80 eV, and direct."]}, "run_times": {"this_calculation": ["The learned potential PET-MAD, first guess at the structure, which DFT may not use (22 atoms): 12 s on 4 vCPUs (AMD EPYC).", "r²SCAN single point, 4 runs (22 atoms): from 24 s to 41 s (both of those: 64 k-points) on 16 vCPUs, summing to 2.1 min.", "r²SCAN single point (22 atoms, 15 k-points): 17 s on 4 vCPUs (AMD EPYC).", "r²SCAN relaxation, 2 runs (22 atoms): 28 s (15 k-points, 6 steps) and 29 s (18 k-points, 5 steps) on 16 vCPUs (Intel Xeon).", "B3LYP relaxation (22 atoms, 15 k-points, 7 steps): 88 s on 32 vCPUs (AMD EPYC).", "r²SCAN single point with band energies, 3 runs (22 atoms, 18 k-points): from 10 s (bands at 10 k-points) to 89 s (bands at 51 k-points) on 16 vCPUs, summing to 1.9 min.", "B3LYP single point with band energies (22 atoms, 18 k-points, bands at 3 k-points): 51 s on 32 vCPUs (AMD EPYC).", "Together these used 2.6 vCPU-hours."]}}